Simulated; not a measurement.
{"formula": "Ca3Ni3Ge", "space_group": "Cmcm", "property": "relaxed structure and formation energy", "method": {"name": "r²SCAN", "program": "dft", "known_error": "On alloys and other crystals with few anions or none in our tests, it missed measured formation enthalpies by 0.05 eV per atom and volumes by 1.5% on average. Its competing phases and elements may have used any of our builds. Put on one zero, their energies agreed within 0.13 meV per atom in nine of ten, but about one magnetic run in fifty ended in another state."}, "notes": ["A learned potential took the relaxation's first steps, and DFT finished it. No distortion of lower symmetry was looked for, except any that an order of spins or orbitals brings, so the crystal may be unstable against one.", "The hull is built from a list of measured and predicted phases of these elements, in the same method. Most of those were relaxed by a learned potential and then loosely by DFT, which in a few left the potential's cell as it was.", "In our tests the cohesive energies of 22 transition metals missed by 0.4 eV per atom on average, and a compound carries its elements' errors in proportion.", "The states at the Fermi level are averaged over about 0.1 eV.", "A label such as Ca1 counts that element's sites, in the structure's order.", "The formation energy is relative to fcc Ca, ferromagnetic fcc Ni and diamond Ge.", "Our list of phases has no other structure of this formula, so none was compared."], "structure": {"cell": {"a": 4.058, "b": 10.461, "c": 12.955}, "sites": [["Ca", "4c", 0, 0.0114, 0.25], ["Ca", "8f", 0, 0.2742, 0.6053], ["Ni", "4c", 0, 0.3298, 0.25], ["Ni", "8f", 0, 0.4355, 0.0853], ["Ge", "4a", 0, 0, 0]], "relaxed_in": "r²SCAN", "before_relaxation": {"source": "a calculated one from the Alexandria database", "space_group": "Cmcm", "cell": {"a": 4.109, "b": 10.494, "c": 13.045}, "sites": [["Ca", "4c", 0, 0.0107, 0.25], ["Ca", "8f", 0, 0.2753, 0.6053], ["Ni", "4c", 0, 0.3249, 0.25], ["Ni", "8f", 0, 0.4347, 0.0857], ["Ge", "4a", 0, 0, 0]]}}, "values": {"formation_energy_eV_per_atom": -0.283, "energy_above_hull_meV_per_atom": 93, "cohesive_energy_eV_per_atom": 3.72, "band_gap_eV": 0.0, "states_at_fermi_level_per_eV_per_atom": 0.73, "unenhanced_sommerfeld_coefficient_mJ_per_K2_per_mol_of_atoms": 1.72, "density_g_per_cm3": 4.46, "volume_Å3_per_atom": 19.64, "magnetic_order": "none", "dimensions_of_bonding": 3, "is_polar": false, "nearest_neighbours_Å": {"Ni–Ni": 2.4, "Ni–Ge": 2.41, "Ca–Ni": 2.78}, "neighbours": {"Ca1": "7 Ni (2 at 2.78, 4 at 3.05 and 1 at 3.33 Å), 2 Ge at 3.24 Å and 6 Ca (2 at 3.53 and 4 at 3.56 Å)", "Ca2": "6 Ni at 2.97 to 3.05 Å, 3 Ge (1 at 3.18 and 2 at 3.40 Å) and 5 Ca (2 at 3.44, 1 at 3.53 and 2 at 3.56 Å)", "Ni1": "2 Ni at 2.40 Å (125° apart) and 7 Ca (2 at 2.78, 4 at 2.97 and 1 at 3.33 Å)", "Ni2": "2 Ni at 2.40 and 2.59 Å, 2 Ge at 2.41 Å and 6 Ca (1 at 2.99, 2 at 3.00 and 3 at 3.05 Å)", "Ge": "4 Ni at 2.41 Å and 8 Ca (2 at 3.18, 2 at 3.24 and 4 at 3.40 Å) [icosahedron]"}, "lowest_mixture_of_other_formulas": [{"formula": "CaNi3", "space_group": "R-3m", "share_of_atoms": 0.571, "formation_energy_eV_per_atom": -0.115, "structure_is_from": "the Materials Project"}, {"formula": "Ca2Ge", "space_group": "Pnma", "share_of_atoms": 0.429, "formation_energy_eV_per_atom": -0.723, "structure_is_from": "the Materials Project"}], "energy_above_that_mixture_meV_per_atom": 93}, "notes_on_the_results": {"notes": ["The relaxed crystal is itself among the listed phases, one from Alexandria.", "No lower state came from starting with parallel or opposed spins."]}, "run_times": {"relaxation_and_ground_state": ["The learned potential PET-OMat, first guess at the structure, which DFT may not use (14 atoms): 8 s on 4 vCPUs (Intel Xeon).", "r²SCAN single point, 2 runs (14 atoms): 21 s (180 k-points, light settings) and 34 s (40 k-points, spin-polarised) on 4 vCPUs (Intel Xeon).", "r²SCAN single point, 9 runs: from 15 s (14 atoms, 324 k-points) to 38 s (14 atoms, 180 k-points, spin-polarised, light settings) on 16 vCPUs, summing to 3.5 min.", "r²SCAN relaxation (14 atoms, 180 k-points, 5 steps): 46 s on 16 vCPUs (AMD EPYC).", "r²SCAN single point with band energies (14 atoms, 160 k-points, bands at 147 k-points): 21 s on 16 vCPUs (Intel Xeon).", "Together these used 79 vCPU-minutes."]}}